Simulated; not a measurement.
{"subject": "A step of wet etching: the Ge–Ge bond of GeH₂(OH)–GeH₃, attacked in water by H₂O₂, as an oxidant, with 3 further water molecules", "context": "The cluster is a free molecule that stands for one site of germanium, with no lattice to hold it. The etchant is met in peroxide baths. Clusters and etchants are crossed systematically, so this needn't be a workable etch, and one step's rate isn't a film's etch rate.", "cluster_smiles": "[OH][GeH2:1][GeH3:2]", "etchant_smiles": "[OH:3][OH:4]", "numbered_atoms": "1 is the centre, 2 leaves it, and 3 or an atom like it attacks, and parts from 4. Protons on N, O, S and halogens are free to move, so the names are of the starting forms.", "total_charge": 0, "method": {"search": "A learned potential (OrbMol-v2), with a correction for the solvent that we fitted to DFT, searched at random for the complexes, intermediates and saddles, with protons passing directly or by way of the other molecules. It kept only paths on which the named etchant breaks the named bond, though a water may bind the centre too, and which leave the cluster's other bonds whole. So an attack by another of the molecules, on another bond or on a capping group may be faster. Most of that search ran on a quicker network that we taught to copy the potential, which then refined the lowest. All structures are closed shells, so no path by way of radicals, or of the solid's own electrons and holes, was searched.", "structures_and_vibrations": "B3LYP-D4 in PySCF, in a C-PCM continuum of water with SMD's radii (but at least 2 Å for metals), then converged the lowest candidates, followed each saddle downhill to both its ends by relaxations in short steps, and gave the vibrations, by differences of its forces. Its basis is def2-SVP on H to F, and def2-TZVP on heavier atoms without the main groups' f functions, with diffuse functions on N, chalcogens and halogens. Every structure, vibration and energy here is from DFT or beyond. ", "energies": "Final energies are single points by PySCF, in the def2-TZVPD basis with density fitting, in SMD's continuum of water at 25 °C, with SMD18's radii for Br and I and at least 2 Å for each metal. Elements past Kr have def2's scalar-relativistic core potentials, and there is no other relativity, no spin–orbit coupling and no counterpoise correction. The second continuum is C-PCM, with 1.2 times the van der Waals radii (1.32 Å for H, and at least 2.4 Å for metals) and no surface tensions. The values in a vacuum are on the same structures. There most ions with two or more negative charges don't bind their last electrons, which only the basis holds in. CCSD(T) is a composite estimate of its basis limit in a vacuum, with ωB97M-V's solvation energy added: Hartree–Fock in quadruple zeta, MP2's correlation extrapolated from triple and quadruple zeta (both by PySCF), and Psi4's DLPNO-CCSD(T) less its local MP2 in triple zeta, with its normal cut-offs, but for a tight one on pairs and looser ones on triples. The bases are jun-cc-pV(n+d)Z for H, B to F and Al to Cl, cc-pwCVnZ for the d block, and aug-cc-pwCVnZ less its highest diffuse shell for the heavier p block, with core potentials from Cu on. The d block's outer cores and the heavier p block's d shells are correlated, and other cores are frozen. On 14 small reactions of ours, the local approximation was 0.014 eV (0.6% of their mean size) from canonical CCSD(T) on average, and at most 0.04 eV (3%), and bound every complex a little too weakly.", "charges_and_bond_orders": "Charges, Wiberg's bond orders (both in intrinsic atomic orbitals) and frontier levels are ωB97M-V's in SMD. Atoms are numbered by their lines in that point's own structure, and angles are in degrees.", "free_energies": "A free energy adds to each method's energy the zero-point and thermal terms of a rigid rotor and harmonic oscillator, with Grimme's free-rotor entropy for soft modes, at 1 mol/L. Each state is the lowest arrangement that was found for it, with no symmetry number or entropy of conformers, so values are for one bond. Changes of conformer and of hydrogen bonds, the moves of protons away from an intermediate's centre or within the reactants' and products' complexes, and a metal's uptake of water are all taken to be fast.", "barriers_and_rates": "The barrier is the largest rise in free energy along the path, from the separate reactants, their complex, or any intermediate that is reached before that rise's top. B3LYP-D4, with estimated thermal terms, judges which minima off the path are so reached. But where such a minimum seemed deep enough to raise the barrier, and its way in lay within about 30 kJ/mol of that top, ωB97M-V at 25 °C settles it for all methods. Every method's barrier is along the path that is lowest by ωB97M-V, which needn't be its own lowest. Rates are Eyring's, with no tunnelling or recrossing. The continuum is that of pure water at 25 °C at every temperature, which is a rough stand-in for a hot or concentrated bath, and its own entropy is counted in the energy. Bringing molecules together costs a gas's entropy here, so a barrier from the separate reactants probably grows too fast with temperature, by roughly 15 kJ/mol in 100 K, and these rates give no reliable activation energy."}, "known_errors": "These calculations missed their check against measurements, in every method. On 31 measured rates of molecules in water, ωB97M-V's barriers are 13 kJ/mol (17%) off on average, which is over a hundredfold in rate. It orders 49 of 53 clearly different pairs of molecules' rates rightly, but its differences are about as far off as the measured ones are large. Against 19 etch rates of Si, Ge and their compounds, each taken as one site's barrier, it's 27 kJ/mol (30%) off, and orders only 16 of 21 clear pairs rightly, so it doesn't predict selectivities. Its 22 activation energies are 30 kJ/mol (51%) too low on average. No molecule tested an oxidation, fluoride's attack on Si, or any bond of Si or Ge but Si–O, and nothing tested HfO₂, ZrO₂, a low-k film or any III–V compound but AlN. For bonds of Ge, ωB97M-V rightly makes SiGe slower than Si in TMAH, but with a barrier 40 kJ/mol (46%) too high. That of Ge in H₂O₂ is 57 (83%) too high, which wrongly makes it slower than Si there, though it really etches far faster. In our oxidations by peroxides, ωB97M-V is on average 14 kJ/mol (about 12% of the barrier) above CCSD(T) at 100 highest saddles whose O–O is over 1.7 Å, by up to 49, but on average level with it at 292 shorter ones. So a barrier with a long O–O is probably too high, and its choice between two mechanisms with unlike O–O lengths is unreliable. The products' complex is the lowest oxidised form that was found, which may lie further steps beyond the last saddle. In our own tests, three new searches in place of the one, with an earlier and less thorough way of following them up, moved 102 barriers by 4 kJ/mol (6%) on average, 13 of them by over 10, and by at most 26. Converging and vibrating the structures again in a triple-zeta basis on every atom moved 21 smaller cases' barriers by 1.2 kJ/mol (1.4%) on average, and by at most 4. The forces leave out the grid's response. Adding it, on a finer grid, moved 34 structures' free energies by 0.3 kJ/mol on average (0.4% of a typical barrier), and by at most 3.", "separate_reactants": {"about": "The zero of every level is the cluster alone at 1 mol/L, and the etchant together with its waters at 1 mol/L, each in the continuum.", "cluster": {"centre": "Ge2", "centre's_charge": 0.71, "centre's_neighbours": [{"atoms": "Ge2–Ge3", "group": "GeH₃, which leaves", "length_ang": 2.438, "bond_order": 0.96, "charge": 0.25}, {"atoms": "Ge2–O1", "group": "OH", "length_ang": 1.837, "bond_order": 0.73, "charge": -0.9, "hydrogen_bonds_accepted": 0, "angle_from_the_leaving_atom": 110}, {"atoms": "Ge2–H5", "group": "H", "length_ang": 1.545, "bond_order": 0.93, "charge": -0.11, "angle_from_the_leaving_atom": 113}, {"atoms": "Ge2–H6", "group": "H", "length_ang": 1.539, "bond_order": 0.95, "charge": -0.1, "angle_from_the_leaving_atom": 114}], "highest_filled_eV": -9.608, "lowest_empty_eV": 1.107}, "etchant_with_its_waters": {"molecules": "H₂O₂ + 3 H₂O", "highest_filled_eV": -10.452}}, "mechanism": "oxidation in several steps", "lowest_path_found": [{"point": "the reactants' complex", "molecules": "Ge₂H₆O + H₂O₂ + 3 H₂O", "free_energy_at_25_C_kJ_per_mol": {"ωB97M-V": 20.9, "PBE0-D3(BJ)": 16.6, "r²SCAN-D4": 14.9, "LC-ωPBE-D3(BJ)": 21.9, "ωB97M-V in C-PCM": 22.0}, "energy_without_thermal_terms_by_ωB97M-V_kJ_per_mol": -33.9, "centre": "Ge2", "centre's_charge": 0.69, "centre's_neighbours": [{"atoms": "Ge2–Ge3", "group": "GeH₃, which leaves", "length_ang": 2.436, "bond_order": 0.97, "charge": 0.26}, {"atoms": "Ge2–O1", "group": "OH", "length_ang": 1.844, "bond_order": 0.7, "charge": -0.81, "hydrogen_bonds_accepted": 2, "angle_from_the_leaving_atom": 106}, {"atoms": "Ge2–H10", "group": "H", "length_ang": 1.538, "bond_order": 0.95, "charge": -0.09, "angle_from_the_leaving_atom": 115}, {"atoms": "Ge2–H11", "group": "H", "length_ang": 1.543, "bond_order": 0.94, "charge": -0.1, "angle_from_the_leaving_atom": 114}]}, {"point": "saddle 1", "what": "Between the two ends of its descents, Ge2–O5 forms, H16 moves from O5 to O6 and H18 moves from O6 to O7.", "unstable_mode_per_cm": "278i", "that_mode_mostly_changes": ["O6–H18", "O7–H18"], "free_energy_at_25_C_kJ_per_mol": {"ωB97M-V": 95.0, "PBE0-D3(BJ)": 87.3, "r²SCAN-D4": 74.0, "LC-ωPBE-D3(BJ)": 93.7, "ωB97M-V in C-PCM": 99.6}, "energy_without_thermal_terms_by_ωB97M-V_kJ_per_mol": 44.5, "note": "By ωB97M-V, with the thermal terms, it lies under a neighbouring minimum, and so is no barrier from that side.", "centre": "Ge2", "centre's_charge": 0.68, "centre's_neighbours": [{"atoms": "Ge2–Ge3", "group": "GeH₃, which leaves", "length_ang": 2.445, "bond_order": 0.95, "charge": 0.22}, {"atoms": "Ge2–O1", "group": "OH", "length_ang": 1.988, "bond_order": 0.49, "charge": -0.9, "hydrogen_bonds_accepted": 1, "angle_from_the_leaving_atom": 94}, {"atoms": "Ge2–O5", "group": "O(O)", "length_ang": 2.139, "bond_order": 0.34, "charge": -0.54, "hydrogen_bonds_accepted": 1, "angle_from_the_leaving_atom": 92}, {"atoms": "Ge2–H10", "group": "H", "length_ang": 1.542, "bond_order": 0.93, "charge": -0.11, "angle_from_the_leaving_atom": 117}, {"atoms": "Ge2–H11", "group": "H", "length_ang": 1.541, "bond_order": 0.91, "charge": -0.12, "angle_from_the_leaving_atom": 124}], "other_changing_bonds": [{"atoms": "O5–H16", "length_ang": 1.522, "bond_order": 0.2}, {"atoms": "O6–H16", "length_ang": 1.035, "bond_order": 0.64}, {"atoms": "O6–H18", "length_ang": 1.315, "bond_order": 0.33}, {"atoms": "O7–H18", "length_ang": 1.127, "bond_order": 0.51}]}, {"point": "intermediate 1", "what": "an adduct", "molecules": "Ge₂H₇O₃⁻ + H₃O⁺ + 2 H₂O", "free_energy_at_25_C_kJ_per_mol": {"ωB97M-V": 97.4, "PBE0-D3(BJ)": 90.7, "r²SCAN-D4": 77.3, "LC-ωPBE-D3(BJ)": 96.7, "ωB97M-V in C-PCM": 102.8}, "energy_without_thermal_terms_by_ωB97M-V_kJ_per_mol": 43.3, "centre": "Ge2", "centre's_charge": 0.68, "centre's_neighbours": [{"atoms": "Ge2–Ge3", "group": "GeH₃, which leaves", "length_ang": 2.447, "bond_order": 0.95, "charge": 0.22}, {"atoms": "Ge2–O1", "group": "OH", "length_ang": 1.998, "bond_order": 0.48, "charge": -0.9, "hydrogen_bonds_accepted": 1, "angle_from_the_leaving_atom": 95}, {"atoms": "Ge2–O5", "group": "O(O)", "length_ang": 2.118, "bond_order": 0.36, "charge": -0.55, "hydrogen_bonds_accepted": 1, "angle_from_the_leaving_atom": 91}, {"atoms": "Ge2–H10", "group": "H", "length_ang": 1.543, "bond_order": 0.93, "charge": -0.11, "angle_from_the_leaving_atom": 116}, {"atoms": "Ge2–H11", "group": "H", "length_ang": 1.542, "bond_order": 0.91, "charge": -0.12, "angle_from_the_leaving_atom": 126}]}, {"point": "saddle 2", "what": "Between the two ends of its descents, Ge3–O5 forms, Ge2–Ge3 breaks and O4–O5 breaks.", "unstable_mode_per_cm": "486i", "that_mode_mostly_changes": ["O4–O5", "Ge3–O5", "Ge2–O5"], "free_energy_at_25_C_kJ_per_mol": {"ωB97M-V": 148.3, "PBE0-D3(BJ)": 137.7, "r²SCAN-D4": 104.5, "LC-ωPBE-D3(BJ)": 171.2, "ωB97M-V in C-PCM": 151.5}, "energy_without_thermal_terms_by_ωB97M-V_kJ_per_mol": 98.3, "centre": "Ge2", "centre's_charge": 0.79, "centre's_neighbours": [{"atoms": "Ge2–Ge3", "group": "GeH₃, which leaves", "length_ang": 2.538, "bond_order": 0.75, "charge": 0.24}, {"atoms": "Ge2–O1", "group": "OH", "length_ang": 1.912, "bond_order": 0.58, "charge": -0.95, "hydrogen_bonds_accepted": 0, "angle_from_the_leaving_atom": 91}, {"atoms": "Ge2–O5", "group": "O(O)", "length_ang": 2.032, "bond_order": 0.42, "charge": -0.51, "hydrogen_bonds_accepted": 1, "angle_from_the_leaving_atom": 68}, {"atoms": "Ge2–H10", "group": "H", "length_ang": 1.542, "bond_order": 0.92, "charge": -0.13, "angle_from_the_leaving_atom": 119}, {"atoms": "Ge2–H11", "group": "H", "length_ang": 1.538, "bond_order": 0.92, "charge": -0.12, "angle_from_the_leaving_atom": 122}], "other_changing_bonds": [{"atoms": "Ge3–O5", "length_ang": 2.595, "bond_order": 0.18}, {"atoms": "O4–O5", "length_ang": 1.666, "bond_order": 0.72}]}, {"point": "the products' complex", "molecules": "Ge₂H₆O₂ + 4 H₂O", "free_energy_at_25_C_kJ_per_mol": {"ωB97M-V": -353.6, "PBE0-D3(BJ)": -341.5, "r²SCAN-D4": -352.3, "LC-ωPBE-D3(BJ)": -351.4, "ωB97M-V in C-PCM": -353.6}, "energy_without_thermal_terms_by_ωB97M-V_kJ_per_mol": -414.7, "centre": "Ge2", "centre's_charge": 1.16, "centre's_neighbours": [{"atoms": "Ge2–Ge3", "group": "GeH₃(O), which leaves", "length_ang": 3.253, "bond_order": 0, "charge": 0.82}, {"atoms": "Ge2–O1", "group": "OH", "length_ang": 1.809, "bond_order": 0.75, "charge": -0.86, "hydrogen_bonds_accepted": 1}, {"atoms": "Ge2–O5", "group": "O(Ge)", "length_ang": 1.803, "bond_order": 0.74, "charge": -0.93, "hydrogen_bonds_accepted": 1}, {"atoms": "Ge2–H10", "group": "H", "length_ang": 1.529, "bond_order": 0.92, "charge": -0.1}, {"atoms": "Ge2–H11", "group": "H", "length_ang": 1.53, "bond_order": 0.91, "charge": -0.1}]}], "barrier": {"at_25_C_kJ_per_mol": {"ωB97M-V": 148.3, "PBE0-D3(BJ)": 137.7, "r²SCAN-D4": 104.5, "LC-ωPBE-D3(BJ)": 171.2, "ωB97M-V in C-PCM": 151.5}, "range_over_the_methods_kJ_per_mol": 66.7, "that_range_as_percent_of_ωB97M-V's_barrier": 45, "by_ωB97M-V_it_runs": "from the separate reactants to saddle 2", "its_parts_by_ωB97M-V_kJ_per_mol": {"energy_in_a_vacuum": 68.6, "the_continuum": 29.7, "zero_point_energy": 0.5, "thermal_enthalpy": 1.2, "minus_T_times_entropy": 48.4}, "the_same_rise_by_the_structures'_B3LYP-D4_kJ_per_mol": 136.3}, "rates": [{"celsius": 25, "barrier_by_ωB97M-V_kJ_per_mol": 148.3, "log10_of_the_rate_per_second_with_1_mol_per_L_of_etchant": {"ωB97M-V": -13.2, "PBE0-D3(BJ)": -11.3, "r²SCAN-D4": -5.5, "LC-ωPBE-D3(BJ)": -17.2, "ωB97M-V in C-PCM": -13.7}, "log10_of_the_dilute_rate_constant_from_the_separate_reactants_by_ωB97M-V_L_per_mol_s": -13.2}, {"celsius": 80, "barrier_by_ωB97M-V_kJ_per_mol": 158.0, "log10_of_the_rate_per_second_with_1_mol_per_L_of_etchant": {"ωB97M-V": -10.5, "PBE0-D3(BJ)": -8.9, "r²SCAN-D4": -4.0, "LC-ωPBE-D3(BJ)": -13.9, "ωB97M-V in C-PCM": -11.0}}], "another_path": {"mechanism": "oxidation in one step", "points": ["the reactants' complex", {"point": "saddle 3", "what": "Between the two ends of its descents, Ge2–O5 forms, Ge3–O5 forms, Ge2–Ge3 breaks, O4–O5 breaks, H9 moves from O1 to O8 and H21 moves from O8 to O4.", "unstable_mode_per_cm": "569i", "that_mode_mostly_changes": ["O4–O5", "Ge3–O5", "Ge2–O5"], "free_energy_at_25_C_kJ_per_mol": {"ωB97M-V": 171.9, "PBE0-D3(BJ)": 143.7, "r²SCAN-D4": 98.7, "LC-ωPBE-D3(BJ)": 201.6, "ωB97M-V in C-PCM": 166.9}, "energy_without_thermal_terms_by_ωB97M-V_kJ_per_mol": 118.2, "centre": "Ge2", "centre's_charge": 0.83, "centre's_neighbours": [{"atoms": "Ge2–Ge3", "group": "GeH₃, which leaves", "length_ang": 2.61, "bond_order": 0.63, "charge": 0.32}, {"atoms": "Ge2–O1", "group": "OH", "length_ang": 1.818, "bond_order": 0.75, "charge": -0.85, "hydrogen_bonds_accepted": 1, "angle_from_the_leaving_atom": 126}, {"atoms": "Ge2–O5", "group": "OH(O)", "length_ang": 2.176, "bond_order": 0.32, "charge": -0.44, "hydrogen_bonds_accepted": 0, "angle_from_the_leaving_atom": 64}, {"atoms": "Ge2–H10", "group": "H", "length_ang": 1.536, "bond_order": 0.92, "charge": -0.1, "angle_from_the_leaving_atom": 115}, {"atoms": "Ge2–H11", "group": "H", "length_ang": 1.561, "bond_order": 0.86, "charge": -0.13, "angle_from_the_leaving_atom": 89}], "other_changing_bonds": [{"atoms": "Ge3–O5", "length_ang": 2.549, "bond_order": 0.22}, {"atoms": "O4–O5", "length_ang": 1.774, "bond_order": 0.65}]}, "the products' complex"], "barrier_at_25_C_kJ_per_mol": {"ωB97M-V": 171.9, "PBE0-D3(BJ)": 143.7, "r²SCAN-D4": 98.7, "LC-ωPBE-D3(BJ)": 201.6, "ωB97M-V in C-PCM": 166.9}}, "net_reaction": {"about": "That bond's reaction with the neutral reagent, between separate molecules in the continuum with no explicit water, each at 1 mol/L but for water, which is pure. The path's own products may differ from these, as by taking up water. Against eight measured equilibria, ωB97M-V's net reactions are 28 kJ/mol (109%) too favourable for the four in which HF replaces a borate's OH, and 6 (47%) off on average for the rest.", "smiles": "OO + [OH][GeH2][GeH3] >> O + [OH][GeH2][O][GeH3]", "free_energy_at_25_C_kJ_per_mol": {"ωB97M-V": -370.8, "PBE0-D3(BJ)": -354.2, "r²SCAN-D4": -364.3, "LC-ωPBE-D3(BJ)": -369.0, "CCSD(T)": -378.1, "ωB97M-V in C-PCM": -367.5}, "energy_without_thermal_terms_by_ωB97M-V_kJ_per_mol": -385.3}, "starts_in_the_search": 8227, "series": ["Ge–GeH₃, with H or OH on the centre, in which what changes is the number of OH groups on the centre", "MH₂(OH)–M′H₃, in which what changes is the elements M and M′", "GeH₂(OH)–GeH₃ with each etchant"], "structures_ang": {"the separate cluster": ["O 1.021 1.671 0.957", "Ge -0.526 0.808 0.470", "Ge 0.019 -1.160 -0.861", "H 1.632 1.067 1.407", "H -1.287 0.465 1.771", "H -1.271 1.908 -0.305", "H 0.928 -2.103 -0.048", "H -1.270 -1.915 -1.242", "H 0.755 -0.741 -2.148"], "the reactants' complex": ["O -0.197 -0.211 0.835", "Ge 0.215 0.929 2.225", "Ge 1.940 2.435 1.395", "O -0.848 0.993 -1.520", "O -0.161 0.068 -2.389", "O -1.969 -1.888 -2.326", "O -2.150 -2.038 0.394", "O 1.895 -0.925 -0.787", "H 0.621 -0.576 0.414", "H -1.142 1.587 2.526", "H 0.662 0.040 3.404", "H 2.457 3.344 2.527", "H 3.112 1.602 0.841", "H 1.367 3.308 0.263", "H -0.651 0.626 -0.614", "H -0.812 -0.695 -2.449", "H -1.651 -2.745 -2.648", "H -2.079 -2.002 -1.346", "H -1.473 -1.359 0.647", "H -2.992 -1.695 0.730", "H 2.565 -0.238 -0.650", "H 1.291 -0.558 -1.473"], "saddle 1": ["O -2.490 -0.005 -0.813", "Ge -0.922 -1.129 -0.331", "Ge -0.587 -0.012 1.818", "O 1.137 -2.924 0.998", "O 0.965 -2.130 -0.208", "O 2.427 -0.042 -0.059", "O 1.354 1.867 -1.133", "O -1.169 2.230 -1.227", "H -3.143 0.038 -0.098", "H -1.654 -2.486 -0.308", "H -0.262 -0.690 -1.652", "H 0.599 -0.552 2.644", "H -0.357 1.500 1.608", "H -1.866 -0.159 2.675", "H 0.907 -3.818 0.691", "H 1.874 -0.917 -0.080", "H 2.576 0.166 0.877", "H 1.792 0.961 -0.624", "H 1.646 1.872 -2.060", "H 0.319 1.942 -1.134", "H -1.742 1.416 -1.045", "H -1.405 2.872 -0.539"], "intermediate 1": ["O -2.440 0.108 -0.876", "Ge -0.970 -1.103 -0.272", "Ge -0.574 0.088 1.829", "O 0.941 -2.742 1.348", "O 0.805 -2.226 -0.004", "O 2.479 -0.269 -0.363", "O 1.334 1.945 -0.544", "O -0.987 2.185 -1.403", "H -3.091 0.274 -0.177", "H -1.829 -2.382 -0.177", "H -0.270 -0.820 -1.616", "H 0.919 0.217 2.192", "H -1.162 1.516 1.751", "H -1.280 -0.621 3.009", "H 0.462 -3.588 1.303", "H 1.866 -1.066 -0.198", "H 2.966 -0.471 -1.176", "H 1.762 0.974 -0.492", "H 0.330 1.981 -0.917", "H 1.328 2.312 0.358", "H -1.613 1.401 -1.207", "H -0.977 2.288 -2.367"], "saddle 2": ["O -0.928 -1.572 3.351", "Ge -0.208 -0.399 2.025", "Ge -2.437 -0.333 0.813", "O 1.299 1.444 -0.174", "O -0.098 0.670 0.301", "O 0.132 -1.160 -1.788", "O 0.419 2.441 -2.405", "O 2.666 -0.620 -0.949", "H -1.651 -1.145 3.837", "H 0.206 0.791 2.916", "H 0.917 -1.367 1.623", "H -3.419 -0.065 1.979", "H -2.791 0.642 -0.324", "H -2.669 -1.773 0.304", "H 0.986 1.852 -1.052", "H -0.081 -0.533 -1.056", "H 1.861 -1.061 -1.319", "H -0.329 -1.980 -1.555", "H 1.075 2.977 -2.880", "H 0.205 1.713 -3.012", "H 1.899 0.657 -0.431", "H 2.945 -1.176 -0.205"], "the products' complex": ["O -1.883 0.272 0.579", "Ge -0.956 -0.227 2.051", "Ge 2.085 0.825 1.579", "O 0.821 -1.776 -0.893", "O 0.760 -0.428 1.537", "O -0.459 2.057 -0.928", "O 1.086 0.457 -2.523", "O -1.890 -1.855 -1.142", "H -1.990 -0.496 -0.041", "H -1.071 0.946 3.025", "H -1.428 -1.610 2.503", "H 3.133 0.297 2.572", "H 1.455 2.147 2.045", "H 2.633 0.902 0.148", "H 0.972 -1.024 -1.514", "H -1.021 1.446 -0.387", "H 0.849 -1.354 -0.003", "H -1.083 2.629 -1.399", "H 0.504 1.069 -2.004", "H 0.630 0.335 -3.369", "H -2.244 -2.670 -0.755", "H -0.902 -1.942 -1.079"], "saddle 3": ["O 1.676 0.379 -0.794", "Ge 1.144 1.227 0.724", "Ge -0.293 0.192 2.641", "O -2.037 1.190 -1.096", "O -0.956 0.875 0.276", "O 1.413 -2.298 -0.480", "O -1.216 -1.704 -0.168", "O -0.037 0.905 -2.861", "H 1.070 0.559 -1.559", "H 0.927 2.729 0.487", "H 2.420 0.975 1.587", "H 0.046 1.329 3.630", "H 0.539 -1.069 2.948", "H -1.791 -0.131 2.701", "H -2.182 2.126 -0.874", "H -1.058 -0.130 0.124", "H 1.611 -1.338 -0.640", "H 1.640 -2.748 -1.308", "H -0.287 -2.039 -0.276", "H -1.567 -2.167 0.608", "H -0.837 1.024 -2.280", "H -0.223 0.114 -3.388"]}, "run_times": ["search by a learned potential (OrbMol-v2) plus a model of solvation, 2 runs (13 to 22 atoms): 121 to 1,585 s each on 16 vCPUs (AMD EPYC, Intel Xeon).", "convergence of saddles, with the descents to their ends, by B3LYP-D4 in C-PCM water, in PySCF, 3 runs (22 atoms): 367 to 853 s each on 8 vCPUs (Intel Xeon).", "relaxation of the lowest candidates by B3LYP-D4 in C-PCM water, in PySCF, 3 runs (22 atoms): 292 to 387 s each on 8 vCPUs (AMD EPYC, Intel Xeon).", "vibrations by B3LYP-D4 in C-PCM water, in PySCF, 6 runs (22 atoms): 484 to 600 s each on 16 vCPUs (AMD EPYC, Intel Xeon).", "search by a learned potential (OrbMol-v2) plus a model of solvation, 4 runs (3 to 10 atoms): 10 to 176 s each on 4 vCPUs (AMD EPYC).", "relaxation of the lowest candidates by B3LYP-D4 in C-PCM water, in PySCF, 5 runs (3 to 13 atoms): 17 to 186 s each on 4 vCPUs (AMD EPYC).", "vibrations by B3LYP-D4 in C-PCM water, in PySCF, 5 runs (3 to 13 atoms): 7 to 184 s each on 4 vCPUs (AMD EPYC, Intel Xeon).", "def2-TZVPD single points in PySCF, in four functionals in SMD water, and in ωB97M-V also in C-PCM and a vacuum, 11 runs (3 to 22 atoms): 18 to 748 s each on 4 vCPUs (AMD EPYC, Intel Xeon)."]}